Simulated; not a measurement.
{"formula": "NaScCl4", "space_group": "C2/c", "property": "band gap", "method": {"name": "HSE06, without phonons or spin–orbit coupling, but for the values that name the coupling", "program": "dft"}, "notes": ["HSE06's band edges were sought on its k-mesh, at points where the ground state's bands lie at or near their edges, and where its own levels pointed to a narrower gap. So a place that symmetry doesn't fix is usually taken from those bands, and is only rough.", "Coordinates of k are in the reciprocal axes of the conventional cell."], "values": {"band_gap_eV": 5.04, "gap_type": "indirect", "valence_top_at": "zone-boundary point k = (0, 1, 0)", "conduction_bottom_at": "near k = (0.09, 1, 0.45)", "least_direct_gap_eV": 5.12, "least_direct_gap_at": "near k = (0.03, 1, 0.44)", "band_gap_with_spin_orbit_eV": 5.04}, "structure": {"cell": {"a": 7.293, "b": 15.343, "c": 6.414, "beta": 122.44}, "sites": [["Na", "4e", 0, 0.1975, 0.25], ["Sc", "4e", 0, 0.9323, 0.25], ["Cl", "8f", 0.2241, 0.0543, 0.2129], ["Cl", "8f", 0.2408, 0.1745, 0.7493]], "relaxed_in": "r²SCAN+rVV10", "starting_structure": "a calculated one from the Alexandria database"}, "ground_state": {"method": "r²SCAN+rVV10", "program": "dft", "energy_above_hull_meV_per_atom": 27, "band_gap_eV": 3.94, "magnetic_order": "none"}, "notes_on_the_results": {"notes": ["Spin–orbit coupling doesn't change the gap in r²SCAN on this structure, and so is taken not to change HSE06's.", "The remaining notes are on the crystal's structure and ground state.", "Another structure of this formula, a measured one (COD 8103977) in space group Pbcn, lies 26 meV per atom below the crystal."], "on_the_method": {"known_error": "In our tests on ten ionic halides to which it gave 4 to 6 eV, HSE06 was 1.1 to 2.6 eV narrower than the measured band gap."}}, "run_times": {"this_property": ["HSE06 single point with band energies (12 atoms, 20 k-points, bands at 5 k-points): 15 s on 16 vCPUs (Intel Xeon).", "r²SCAN single point, 2 runs (12 atoms): 11 s (40 k-points) and 21 s (120 k-points) on 4 vCPUs (Intel Xeon).", "r²SCAN single point with band energies, 2 runs (12 atoms, 40 k-points): 9 s (bands at 56 k-points) and 13 s (bands at 99 k-points) on 16 vCPUs (Intel Xeon).", "r²SCAN single point with band energies (12 atoms, 40 k-points, bands at 39 k-points): 19 s on 4 vCPUs (Intel Xeon).", "r²SCAN+SOC single point with band energies (12 atoms, 40 k-points, with a search for the band edges over many further k-points): 17 s on 16 vCPUs (Intel Xeon).", "Together these used 18 vCPU-minutes.", "Of these, the runs added for a study of the band edges with spin–orbit coupling (methods run: r²SCAN, r²SCAN+SOC) used 14 vCPU-minutes.", "A calculation may also rest on runs that weren't added for it."]}}